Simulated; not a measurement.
{"formula": "CaGaO(BO3)", "space_group": "Ccc2", "property": "Bader charges", "method": {"name": "r²SCAN, with Bader's analysis of the density", "program": "our DFT code", "known_error": "In our tests on over 100 crystals, our DFT code's and VASP's mean charges of an element differed by 0.01 e in the median, and by about 0.3 e at most, in perchlorates, where our DFT code's match a calculation with all the electrons."}, "notes": ["Sites are numbered by element in the order of the structure's list, and are given only where an element's atoms differ by 0.05 e or more.", "A Bader charge is not an oxidation state: in a salt it's usually smaller, and in an alloy it also counts how the atoms share the space.", "Our own script averages the atoms' charges, and gives any maximum of the density on a bond between two like atoms of a non-metal or metalloid to those atoms.", "The remaining notes are on the crystal's structure and ground state.", "The gap in r²SCAN is typically 20 to 30% too narrow, by our tests."], "structure": {"cell": {"a": 8.302, "b": 15.485, "c": 5.846}, "sites": [["Ca", "8d", 0.1421, 0.0909, 0], ["Ga", "8d", 0.0178, 0.2941, 0.2731], ["B", "8d", 0.24, 0.3917, 0.5401], ["O", "8d", 0.0368, 0.2288, 0.0182], ["O", "8d", 0.129, 0.0569, 0.5735], ["O", "8d", 0.1528, 0.3701, 0.7333], ["O", "8d", 0.1971, 0.3641, 0.3229]], "relaxed_in": "r²SCAN", "starting_structure": "a measured one from the Crystallography Open Database"}, "values": {"mean_charges_e": {"Ca": 1.65, "Ga": 1.95, "B": 2.41, "O": -1.5}, "charges_of_unlike_sites_e": {"O1": -1.34, "O2": -1.61, "O3": -1.54, "O4": -1.53}, "mean_basin_volumes_Å3": {"Ca": 12.6, "Ga": 8.7, "B": 1.6, "O": 16.9}}, "ground_state": {"method": "r²SCAN", "program": "our DFT code", "energy_above_hull_meV_per_atom": 10, "magnetic_order": "none"}, "notes_on_the_results": {"notes": ["The basins leave out 3% of the cell, where the density is under 0.001 electrons per bohr³."]}, "run_times": {"this_property": ["Our DFT code, r²SCAN single point with Bader charges (28 atoms, 120 k-points): 18 s on 16 vCPUs (AMD EPYC)."]}}